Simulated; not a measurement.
{"formula": "MgCdSe2", "space_group": "I-42d", "property": "electronic permittivity and Born charges", "method": {"name": "HSE06 perturbation theory, with the ions held, on the structure from r²SCAN+rVV10", "program": "dft", "known_error": "In our tests of HSE06 on 19 crystals without moments, the electronic permittivity was typically 2% from the measured one, and at worst 35% too low."}, "notes": ["The indices and the reflectance, at normal incidence, hold well below the gap and above the vibrations, and the polarisability is by Clausius and Mossotti's relation.", "Tensors have x along a and y in the plane of a and b, and a Born tensor is that of the atom at its site's listed position, with a row for each direction of the field.", "The structure's stability wasn't tested in HSE06.", "The remaining notes are on the crystal's structure and ground state.", "The gap in r²SCAN+rVV10 is typically 20 to 30% too narrow, by our tests."], "values": {"electronic_permittivity": 5.03, "refractive_index": 2.24, "principal_refractive_indices": [2.242, 2.242, 2.242], "birefringence": 0.0, "reflectance_below_the_gap": 0.147, "electronic_polarisability_Å3_per_formula_unit": 14.9, "electronic_permittivity_tensor": [[5.03, 0, 0], [0, 5.03, 0], [0, 0, 5.03]], "born_charges_e": [{"site": "Mg", "mean": 1.89, "tensor": [[1.91, 0.17, 0], [-0.17, 1.91, 0], [0, 0, 1.83]]}, {"site": "Cd", "mean": 2.15, "tensor": [[2.12, -0.16, 0], [0.16, 2.12, 0], [0, 0, 2.2]]}, {"site": "Se", "mean": -2.02, "tensor": [[-2.03, 0, 0], [0, -2.01, 0.04], [0, 0.04, -2.02]]}]}, "structure": {"cell": {"a": 6.006, "c": 12.043}, "sites": [["Mg", "4a", 0, 0, 0], ["Cd", "4b", 0, 0, 0.5], ["Se", "8d", 0.2376, 0.25, 0.125]], "relaxed_in": "r²SCAN+rVV10", "starting_structure": "a calculated one from the Alexandria database"}, "ground_state": {"method": "r²SCAN+rVV10", "program": "dft", "energy_above_hull_meV_per_atom": 13, "magnetic_order": "none"}, "notes_on_the_results": {"notes": ["The DFT code puts the error of ε∞ from its k-points at 0.083, or 1.7% of its mean, which is within the 5% that we allow."]}, "run_times": {"this_property": ["HSE06 single point (8 atoms, 3×3×3 k-mesh): 12 s on 16 vCPUs (Intel Xeon).", "HSE06 DFPT permittivity and Born charges with their ground state (8 atoms, 3×3×3 k-mesh, 6×6×6 k-mesh for the field's response in a reduced basis, 2×2×2 k-mesh for the exact exchange in that response): 6.5 min on 32 vCPUs (Intel Xeon).", "Together these used 3.5 vCPU-hours."]}}